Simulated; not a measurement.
{"series": "Adatoms on Pt(111) under 1.5% of biaxial tension", "what_changes": "the adatom", "about": "These values are gathered from the members' own records, and the series may have further members that aren't given here. A pair of members is compared in the methods that have both. The methods disagree on it if two put it in opposite orders, each by more than any stated margin, and it's otherwise too close to tell if one is within that margin. Signs are counted likewise. A percentage is null where the mean size is within the margin. Agreement between methods doesn't show that they're right.", "quantities": [{"quantity": "barrier for hopping, in the easiest direction, in eV", "methods_and_checks": ["Plane-wave PAW in the DFT code. Sites and paths were searched on a learned potential that was corrected to each member's first method, and were converged in every semilocal one, while any hybrid's values are single points. A barrier for hopping is the highest saddle on the lowest route that was found from the adatom's lowest site to a copy of it, less that site's energy. On flat faces, mostly of metals, r²SCAN+rVV10's barriers have a median error of 26% against 87 measurements, which misses our mark of 20%. No strained, capped, alloyed or partly covered metal was among them."], "members": [{"member": "Al", "note": "Its own record lists a doubt.", "PBEsol": 0.257, "r²SCAN+rVV10": 0.268, "RPBE": 0.231}, {"member": "Ti", "note": "Its own record lists a doubt.", "PBEsol": 0.297, "r²SCAN+rVV10": 0.286, "RPBE": 0.262}, {"member": "Mn", "note": "Its own record lists a doubt.", "PBEsol": 0.157, "r²SCAN+rVV10": 0.149, "RPBE": 0.137}, {"member": "Co", "note": "Its own record lists a doubt.", "PBEsol": 0.273, "r²SCAN+rVV10": 0.209, "RPBE": 0.221}, {"member": "Ni", "note": "Its own record lists a doubt.", "PBEsol": 0.258, "r²SCAN+rVV10": 0.245, "RPBE": 0.215}, {"member": "Cu", "note": "Its own record lists a doubt.", "PBEsol": 0.202, "r²SCAN+rVV10": 0.204, "RPBE": 0.172}, {"member": "Mo", "note": "Its own record lists a doubt.", "PBEsol": 0.563, "r²SCAN+rVV10": 0.562, "RPBE": 0.515}, {"member": "Ru", "note": "Its own record lists a doubt.", "PBEsol": 0.375, "r²SCAN+rVV10": 0.335, "RPBE": 0.336}, {"member": "Ag", "note": "Its own record lists a doubt.", "PBEsol": 0.143, "r²SCAN+rVV10": 0.136, "RPBE": 0.108}, {"member": "Ta", "note": "Its own record lists a doubt.", "PBEsol": 0.348, "r²SCAN+rVV10": 0.364, "RPBE": 0.304}, {"member": "W", "note": "Its own record lists a doubt.", "PBEsol": 0.545, "r²SCAN+rVV10": 0.553, "RPBE": 0.479}, {"member": "Ir", "note": "Its own record lists a doubt.", "PBEsol": 0.515, "r²SCAN+rVV10": 0.526, "RPBE": 0.493}, {"member": "Pt", "note": "Its own record lists a doubt.", "PBEsol": 0.359, "r²SCAN+rVV10": 0.422, "RPBE": 0.351}, {"member": "Au", "note": "Its own record lists a doubt.", "PBEsol": 0.236, "r²SCAN+rVV10": 0.232, "RPBE": 0.195}], "agreement": {"margin": 0.02, "all methods": {"on_each_member's_sign": {"agree": 14, "disagree": 0}, "on_each_pair's_order": {"agree": 78, "disagree": 2, "too_close_to_tell": 11}}, "r²SCAN+rVV10 against PBEsol": {"on_each_member's_sign": {"agree": 14, "disagree": 0}, "on_each_pair's_order": {"agree": 79, "disagree": 2, "too_close_to_tell": 10}, "mean_difference": -0.00264, "mean_absolute_difference_as_percent_of_the_mean_size": 5.7, "mean_absolute_difference_in_changes_between_members_as_percent_of_their_mean_size": 19.2}, "RPBE against PBEsol": {"on_each_member's_sign": {"agree": 14, "disagree": 0}, "on_each_pair's_order": {"agree": 82, "disagree": 0, "too_close_to_tell": 9}, "mean_difference": -0.0364, "mean_absolute_difference_as_percent_of_the_mean_size": 11.2, "mean_absolute_difference_in_changes_between_members_as_percent_of_their_mean_size": 10.8}}}, {"quantity": "adsorption energy, in eV", "methods_and_checks": ["Plane-wave PAW in the DFT code. Sites and paths were searched on a learned potential that was corrected to each member's first method, and were converged in every semilocal one, while any hybrid's values are single points. An adsorption energy is from the clean slab and the free atom, and is negative where the atom binds. Against 26 measured adsorption energies of metal atoms, nearly all on metals, r²SCAN+rVV10's median error is 26% (0.53 eV; always guessing the measured median gives 15%), and it binds too strongly in 21. That misses our mark of 10%."], "members": [{"member": "Al", "note": "Its own record lists a doubt.", "PBEsol": -5.267, "r²SCAN+rVV10": -5.362, "RPBE": -4.514}, {"member": "Ti", "note": "Its own record lists a doubt.", "PBEsol": -7.507, "r²SCAN+rVV10": -6.709, "RPBE": -6.454}, {"member": "Mn", "note": "Its own record lists a doubt.", "PBEsol": -4.427, "r²SCAN+rVV10": -4.301, "RPBE": -3.58}, {"member": "Co", "note": "Its own record lists a doubt.", "PBEsol": -4.631, "r²SCAN+rVV10": -4.222, "RPBE": -3.528}, {"member": "Ni", "note": "Its own record lists a doubt.", "PBEsol": -4.491, "r²SCAN+rVV10": -4.182, "RPBE": -3.452}, {"member": "Cu", "note": "Its own record lists a doubt.", "PBEsol": -3.674, "r²SCAN+rVV10": -3.761, "RPBE": -2.852}, {"member": "Mo", "note": "Its own record lists a doubt.", "PBEsol": -5.811, "r²SCAN+rVV10": -4.779, "RPBE": -4.622}, {"member": "Ru", "note": "Its own record lists a doubt.", "PBEsol": -5.542, "r²SCAN+rVV10": -4.966, "RPBE": -4.292}, {"member": "Ag", "note": "Its own record lists a doubt.", "PBEsol": -2.957, "r²SCAN+rVV10": -3.085, "RPBE": -2.161}, {"member": "Ta", "note": "Its own record lists a doubt.", "PBEsol": -9.002, "r²SCAN+rVV10": -8.514, "RPBE": -7.714}, {"member": "W", "note": "Its own record lists a doubt.", "PBEsol": -7.446, "r²SCAN+rVV10": -6.666, "RPBE": -6.231}, {"member": "Ir", "note": "Its own record lists a doubt.", "PBEsol": -5.941, "r²SCAN+rVV10": -5.337, "RPBE": -4.624}, {"member": "Pt", "note": "Its own record lists a doubt.", "PBEsol": -5.162, "r²SCAN+rVV10": -4.975, "RPBE": -4.038}, {"member": "Au", "note": "Its own record lists a doubt.", "PBEsol": -3.344, "r²SCAN+rVV10": -3.451, "RPBE": -2.425}], "agreement": {"margin": 0.02, "all methods": {"on_each_member's_sign": {"agree": 14, "disagree": 0}, "on_each_pair's_order": {"agree": 82, "disagree": 7, "too_close_to_tell": 2}}, "r²SCAN+rVV10 against PBEsol": {"on_each_member's_sign": {"agree": 14, "disagree": 0}, "on_each_pair's_order": {"agree": 83, "disagree": 7, "too_close_to_tell": 1}, "mean_difference": 0.349, "mean_absolute_difference_as_percent_of_the_mean_size": 7.6, "mean_absolute_difference_in_changes_between_members_as_percent_of_their_mean_size": 23.0}, "RPBE against PBEsol": {"on_each_member's_sign": {"agree": 14, "disagree": 0}, "on_each_pair's_order": {"agree": 87, "disagree": 3, "too_close_to_tell": 1}, "mean_difference": 1.05, "mean_absolute_difference_as_percent_of_the_mean_size": 19.6, "mean_absolute_difference_in_changes_between_members_as_percent_of_their_mean_size": 11.7}}}, {"quantity": "barrier for exchange with a surface atom, in eV", "methods_and_checks": ["Plane-wave PAW in the DFT code. Sites and paths were searched on a learned potential that was corrected to each member's first method, and were converged in every semilocal one, while any hybrid's values are single points. In an exchange the adatom takes a surface atom's place, and that atom becomes the adatom. On flat faces, mostly of metals, r²SCAN+rVV10's barriers have a median error of 26% against 87 measurements, which misses our mark of 20%. No strained, capped, alloyed or partly covered metal was among them."], "members": [{"member": "Mo", "note": "Its own record lists a doubt.", "PBEsol": 0.961, "r²SCAN+rVV10": 0.884, "RPBE": 0.665}, {"member": "W", "note": "Its own record lists a doubt.", "PBEsol": 0.83, "r²SCAN+rVV10": 0.713, "RPBE": 0.507}], "agreement": {"margin": 0.02, "all methods": {"on_each_member's_sign": {"agree": 2, "disagree": 0}, "on_each_pair's_order": {"agree": 1, "disagree": 0}}, "r²SCAN+rVV10 against PBEsol": {"on_each_member's_sign": {"agree": 2, "disagree": 0}, "on_each_pair's_order": {"agree": 1, "disagree": 0}, "mean_difference": -0.097, "mean_absolute_difference_as_percent_of_the_mean_size": 10.8, "mean_absolute_difference_in_changes_between_members_as_percent_of_their_mean_size": 30.5}, "RPBE against PBEsol": {"on_each_member's_sign": {"agree": 2, "disagree": 0}, "on_each_pair's_order": {"agree": 1, "disagree": 0}, "mean_difference": -0.309, "mean_absolute_difference_as_percent_of_the_mean_size": 34.6, "mean_absolute_difference_in_changes_between_members_as_percent_of_their_mean_size": 20.6}}}]}